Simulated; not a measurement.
{"formula": "BaIn2As2", "space_group": "P2/m", "property": "spin–orbit splittings at the band edges", "method": {"name": "r²SCAN with spin–orbit coupling", "program": "dft", "known_error": "In our tests on 11 semiconductors with no atom heavier than tellurium, r²SCAN's split-off energies were typically 5% under the measured ones (in Carrier and Wei, arXiv:cond-mat/0403409), while its gaps are usually too narrow, and its spin splittings have had only one test against measurement (Sakano et al., arXiv:1205.3005)."}, "notes": ["The bands, and so the gap, were made self-consistent with spin–orbit coupling, with no atom moved.", "The crystal has an inversion, which with time reversal keeps every level twofold, so no band's spins are split.", "Coordinates of k are in the reciprocal axes of the conventional cell."], "caution": "The crystal's structure or ground state is in some doubt; see the notes after the results.", "values": {"r²SCAN_gap_without_the_coupling_eV": 0.5, "r²SCAN_gap_with_the_coupling_eV": 0.49, "valence_top_at": "zone-boundary point k = (0.5, 0, −0.5)", "conduction_bottom_at": "zone-boundary point k = (0.5, 0, −0.5)", "valence_spin_splitting_meV": 0, "valence_spin_splitting_coefficient_α_eV_Å": 0, "conduction_spin_splitting_meV": 0, "conduction_spin_splitting_coefficient_α_eV_Å": 0}, "structure": {"cell": {"a": 10.304, "b": 4.31, "c": 13.369, "beta": 95.61}, "sites": [["Ba", "1a", 0, 0, 0], ["Ba", "1g", 0.5, 0, 0.5], ["Ba", "2n", 0.1855, 0.5, 0.2859], ["In", "2m", 0.1157, 0, 0.569], ["In", "2m", 0.3936, 0, 0.0582], ["In", "2n", 0.2023, 0.5, 0.833], ["In", "2n", 0.4125, 0.5, 0.7231], ["As", "2m", 0.0558, 0, 0.7639], ["As", "2m", 0.4274, 0, 0.2611], ["As", "2n", 0.2333, 0.5, 0.0347], ["As", "2n", 0.2702, 0.5, 0.5376]], "relaxed_in": "r²SCAN+rVV10", "starting_structure": "a calculated one from the Open Quantum Materials Database"}, "ground_state": {"method": "r²SCAN+rVV10", "program": "dft", "energy_above_hull_meV_per_atom": 0, "magnetic_order": "none"}, "notes_on_the_results": {"notes": ["Without the coupling, neither edge is a threefold level that lies clear of the other bands, so no split-off energy is given.", "The remaining notes are on the crystal's structure and ground state.", "In r²SCAN+rVV10, a gap as narrow as this crystal's is often half the real one, or less."]}, "run_times": {"this_property": ["r²SCAN single point (20 atoms, 20 k-points): 22 s on 4 vCPUs (AMD EPYC).", "r²SCAN single point (20 atoms, 72 k-points): 13 s on 16 vCPUs (AMD EPYC).", "r²SCAN single point with band energies, 2 runs (20 atoms, 48 k-points): 15 s (bands at 17 k-points) and 23 s (bands at 83 k-points) on 16 vCPUs (AMD EPYC).", "r²SCAN+SOC single point with band energies (20 atoms, 30 k-points, with a search for the band edges over many further k-points): 53 s on 16 vCPUs (AMD EPYC).", "Together these used 29 vCPU-minutes."]}}